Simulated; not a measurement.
{"formula": "CaScNi2As2", "space_group": "P6_3/mmc", "property": "optical response and colour of a metal", "method": {"name": "r²SCAN", "program": "dft", "known_error": "In our tests on 21 metals, its reflectance near 633 nm missed the measured one by 4 percentage points in the median, but by 19 to 28 in copper, TiN and AuAl₂, and in an earlier test by 38 in VN."}, "notes": ["The spectrum is that of independent particles, without local fields or spin–orbit coupling. The free electrons' damping isn't calculated, but taken as 0.1 eV. The transitions between bands are smeared by 0.1 eV, and their lifetimes, which would smooth peaks and dips, are left out.", "A reflectance is a flat surface's at normal incidence, and the colour is that of its mirror reflection in daylight. They and ε are means over polarisations. The film is free-standing and has that mean ε, and the sunlight is AM1.5G. The sphere is far smaller than the wavelength, and a value for a range is a mean over photon energy.", "The lowest plasmon is taken as the first energy at which ε₁ rises through zero with an ε₂ under 2, or under 5 if that zero is sharp. The strongest peak of energy loss can lie far higher. Over 8 eV ε₁ often grazes zero, so the plasmon can be many eV wide, and another zero could have counted. Its energy hasn't been tested against measurement."], "structure": {"cell": {"a": 4.088, "c": 14.193}, "sites": [["Ca", "2b", 0, 0, 0.25], ["Sc", "2a", 0, 0, 0], ["Ni", "4f", "1/3", "2/3", 0.0909], ["As", "4f", "1/3", "2/3", 0.6118]], "relaxed_in": "r²SCAN", "starting_structure": "a calculated one, made by putting other elements into a structure from the Materials Project or the Crystallography Open Database and relaxing it with the learned potential PET-OMat"}, "values": {"unscreened_plasma_energy_of_free_electrons_eV": 3.56, "least_unscreened_plasma_energy_over_polarisations_eV": 3.21, "polarisation_of_plasmon_and_onset": "along c", "lowest_plasmon_eV": 15.51, "interband_onset_eV": null, "reflectance_percent": {"450 nm": 44, "550 nm": 41, "633 nm": 40, "650 nm": 40}, "permittivity_at_633_nm": {"ε1": 8.8, "ε2": 13}, "interband_ε2": {"0.5 eV": 11, "0.75 eV": 6.3, "1 eV": 8.8, "1.25 eV": 9.0, "1.5 eV": 10, "2 eV": 13, "3 eV": 12, "5 eV": 8.7}, "colour_CIELAB": {"L*": 70, "a*": 1, "b*": -3, "C*": 3}, "sunlight_absorbed_by_an_opaque_piece_percent": 57, "daylight_through_a_10_nm_film_percent": 32, "width_of_hyperbolic_range_eV": 0.0, "absorption_of_a_small_sphere_in_water_um2_per_um3": {"400 to 700 nm": 14, "700 to 1350 nm": 6.7}, "mean_interband_ε2_from_800_to_2500_nm": 8.2}, "ground_state": {"method": "r²SCAN", "program": "dft", "energy_above_hull_meV_per_atom": 22, "magnetic_order": "none"}, "notes_on_the_results": {"notes": ["The free electrons' plasma energy is 3.56 eV (3.2 across c and 4.2 along c). The plasmon is given for light polarised along c, where the crystal conducts best. That polarisation's ε₁ first rises through zero at 1.03 eV, but with an ε₂ of 10 that is too damped to count as a plasmon. The lowest zero that is sharp, or has little loss, is the plasmon at 15.51 eV.", "Up to 8 eV, the mean ε₂ of the transitions between bands has local peaks of 15 at 2.6 eV, 9.9 at 4.7 eV and 8.3 at 7.2 eV. For light polarised along c, the ε₂ of the transitions between bands is already over 1 at 0.3 eV, the lowest energy that is looked at, so no onset is given. A clear window, in which it stays under 1 just above the plasmon, is looked for only where the plasmon lies under 5 eV.", "At 633 nm, by axis, ε is 11 + 15i across c and 5.2 + 8.6i along c. Depending on the polarisation, it reflects 44% across c and 33% along c, a contrast of 10 points by the unrounded values.", "Between 0.5 and 5 eV, a small sphere of it in water absorbs with its most prominent peak at 3.56 eV, where its cross-section for each volume is 37 μm² per μm³ and ε is −0.21 + 7.1i for the polarisation that absorbs most. By 5 eV that cross-section has risen further, to 54. The sphere's plasmon needs ε₁ near −3.5 and a small ε₂.", "From 6.73 eV to 7.24 eV, ε₁ is negative for one polarisation and positive for another, and that is the widest of several such stretches. But to count as hyperbolic it has to be larger in size than ε₂ in both, and no such range is 0.05 eV wide. Within that stretch it comes nearest at 7.17 eV, where ε is −0.92 + 8.2i across c and 0.97 + 8.2i along c."]}, "run_times": {"this_property": ["r²SCAN single point with independent-particle optics (12 atoms, 363 k-points, 189 bands, k·p interpolation between the k-points): 2.5 min on 4 vCPUs (AMD EPYC)."]}}